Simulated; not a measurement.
{"formula": "YB3O6", "space_group": "Ibam", "property": "point defect", "of": {"defect": "Cl on O's site", "site": ["O", "8j", 0.0664, 0.1588, 0]}, "method": {"name": "HSE06 supercell at one k-point, with the atoms held where r²SCAN left them after a search in PBEsol, and corrected for its size", "program": "VASP 6.6.1, with our DFT code for the band gap and the permittivities, and pydefect 0.10.1 for the correction"}, "notes": ["Only the nearest neighbours are listed, so longer bonds may be left out.", "The remaining notes are on the crystal's structure and ground state.", "The gap in r²SCAN is typically 20 to 30% too narrow, by our tests."], "caution": "Some of these results are doubtful; see the notes after them.", "values": {"host_band_gap_eV": 6.93, "stable_charges": [1, -1], "transition_levels": [{"charges": "+1/-1", "above_valence_band_eV": 4.84, "below_conduction_band_eV": 2.09}]}, "structure": {"cell": {"a": 6.062, "b": 8.327, "c": 7.759}, "sites": [["Y", "4a", 0, 0, 0.25], ["B", "4b", 0.5, 0, 0.25], ["B", "8j", 0.1199, 0.3142, 0], ["O", "8j", 0.0664, 0.1588, 0], ["O", "16k", 0.1529, 0.3997, 0.1519]], "relaxed_in": "r²SCAN", "starting_structure": "a calculated one from the Materials Project"}, "ground_state": {"method": "r²SCAN", "program": "our DFT code", "energy_above_hull_meV_per_atom": 0, "magnetic_order": "none"}, "notes_on_the_results": {"notes": ["Charges from +1 to −1 were calculated, in a supercell of 80 atoms whose images lie 9.8 Å apart. There, at one mean-value k-point, away from Γ, VASP relaxed 13 defect structures with PBEsol, and then, with r²SCAN, the best at each charge that the defect held. A relaxation stops, often at its first step in the second functional, once it is predicted to gain under 4 meV more in the first or 8 meV in the second, and that gain is counted. One that runs out of steps may have up to 50 meV left. The size correction (after Kumagai and Oba) uses a static permittivity of 7.4 to 8.9 by axis. Of three sites it is on the one that is lowest at a charge of +1, by 1.27 and 1.29 eV in PBEsol. Its other charges were started only there, and on another site its levels may differ.", "VASP then ran HSE06 on four of the defect's structures and on the perfect cell, with the atoms held. Those are the states that were stable in r²SCAN or might become so, and the hybrid hasn't tested any other charge. The valence-band top is the perfect cell's highest level, moved by r²SCAN's step from its k-point to the true top, and the gap of 6.9 eV is HSE06's by our DFT code.", "As the Fermi level rises through the gap, the defect's charge goes from +1 to −1. (+1/−1) lies 4.84 eV above the valence-band top and 2.09 eV below the conduction-band bottom. It takes more than one electron at once (negative U), and there the charge 0 lies 0.94 eV higher.", "Counting from the valence-band top, the study from r²SCAN's energies, in the same gap, has (+1/−1) at 4.89 eV.", "At a charge of +1, it has 1 B at 1.95 Å and 2 Y at 2.64 to 2.69 Å, where O had 1 B at 1.33 Å and 2 Y at 2.38 Å, and one B atom has moved 0.9 Å away from the defect's site. At a charge of −1, it has 2 Y at 2.62 Å, 7 O at 2.72 to 3.11 Å and 1 B at 2.78 Å, where O had 2 B at 1.33 to 2.72 Å, 2 Y at 2.38 Å and 7 O at 2.39 to 2.99 Å (of which 1 B is now 3.32 Å away), and one B atom has moved 2.2 Å away from the defect's site.", "HSE06 often makes so wide a gap too narrow, by a few tenths of an eV or, in the widest, by over 2 eV, so levels may lie further from one edge or both than is given, and one just inside the true gap may be missed.", "Another form of this crystal is 1 meV per atom lower, so this one may be unstable to a distortion that this supercell can't hold.", "The remaining notes are on the crystal's structure and ground state.", "The crystal's relaxation began in space group C2/c with 20 atoms in the primitive cell, and ended within 0.03 Å of the higher symmetry of space group Ibam."], "on_the_method": {"known_error": "Twenty donors' levels were 0.13 eV from measured ones on average, but the eight deeper than 0.1 eV were 0.3 off and the worst 1.2."}}, "run_times": {"this_property": ["Our DFT code, r²SCAN single point (20 atoms, 45 k-points): 13 s on 4 vCPUs (Intel Xeon).", "Our DFT code, r²SCAN single point (20 atoms, 6×6×6 k-mesh): 7 s on 16 vCPUs (AMD EPYC).", "Our DFT code, HSE06 single point with band energies (20 atoms, 3×3×3 k-mesh, bands at 1 k-point): 21 s on 16 vCPUs (AMD EPYC).", "Our DFT code, r²SCAN single point with band energies (20 atoms, 100 k-points, bands at 4 k-points): 10 s on 4 vCPUs (Intel Xeon).", "Our DFT code, r²SCAN DFPT Γ-point phonons, permittivity and Born charges with their ground state (20 atoms, 45 k-points, further k-points of its own for the field's response): 19 s on 16 vCPUs (AMD EPYC).", "pydefect, finite-size charge corrections, 18 runs: 2 to 4 s each on 4 vCPUs, summing to 50 s.", "Its runs, timed or not, include those on the perfect crystal, and the semilocal search for the defect's structures."]}}